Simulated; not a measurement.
{"material": "Pd(001) on Li₂SiO₃(100) (lithium metasilicate structure)", "family": "metal films on oxides and halides", "design": {"metal": "Pd(001)", "substrate": "Li2SiO3(100)"}, "interface": "Pd(001) on Li₂SiO₃(100) (lithium metasilicate structure)", "metal_structure": "fcc", "model": "A clean film on a clean face, at 0 K. It is strained to a common cell with at least six of its atoms to a layer, and never to a smaller one or a multiple of that, even where the two lattices match, so it usually meets the face at many different sites. The work of adhesion is the work to part them, or twice the metal's surface energy if that is less. The contact angle follows from it by the Young–Dupré equation.", "method": "r²SCAN+rVV10 with PAW at 450 eV, in the DFT code. The learned potential PET-MAD searched for the face's reconstruction and the film's placing, and DFT relaxed the lowest that it found, with the ceramic's lower half held and the film's outer layers rigid. There is no dipole correction. Each material's crystal and surface energy, and an insulator's band edges, were calculated once beforehand, and aren't among this design's timed runs.", "check_against_measurements": {"summary": "The work of adhesion was compared with published wetting, mostly read at second hand (Harding 1970, Ogino 1973, Li 1992, Gladkikh 2015, and others). Nearly all is of liquid drops, whose works were divided by 0.78, the median ratio of the liquids' measured tensions to the calculated surface energies. On 46 pairs, changes were 0.73 J/m² off, against 0.84 for predicting none, but changes of substrate alone were no better than predicting none, and Fe, Co and Ni on silica came out about 1 J/m² too low. So the least change is supported only for a change of metal. A single contact angle, fitted to all pairs, does better, at 0.60. Pairs that reacted in the laboratory were left out, though some are allowed here, such as Ti on MgO. The angle was not scored, and the height and the barrier are unchecked. Three pairs that were found later, on Y₂O₃ and BaTiO₃, were missed by 0.4 to 0.6 J/m², and leave those figures nearly as they are. Only 16 of the listed crystals were compared, so the rest are unchecked, as are films of Sb, Bi and compounds.", "properties": {"work of adhesion": {"bar": "missed, with an error in a change of 0.73 J/m² where at most 0.45 was allowed, and 73% of signs right where 80% were needed", "least_change_taken_as_resolved": "0.8 J/m²"}}, "failed": {"a work of adhesion's change between two substrates": "an error in a change of 0.68 J/m², against a bar of 0.45 and 0.60 for predicting no change"}}, "work_of_adhesion_J_per_m2": 0.75, "work_to_part_J_per_m2": 0.75, "work_to_part_before_sides_relax_J_per_m2": 0.84, "work_to_part_by_PET_MAD_J_per_m2": 0.39, "given_back_as_sides_relax_J_per_m2": {"film": 0.07, "ceramic": 0.02}, "contact_angle_degrees": 130, "metal_surface_energy_J_per_m2": 2.1, "ceramic_surface_energy_mean_of_both_faces_J_per_m2": 0.81, "first_layer_above_highest_ceramic_atom_angstrom": 2.21, "first_layer_to_nearest_ceramic_atom": {"Pd–Li": {"least_angstrom": 2.49, "mean_angstrom": 2.68, "film_atoms": 10, "film_atoms_near_the_least": 8, "near_means_within_angstrom": 0.35}, "Pd–O": {"least_angstrom": 2.34, "mean_angstrom": 2.8, "film_atoms": 10, "film_atoms_near_the_least": 5, "near_means_within_angstrom": 0.35}, "Pd–Si": {"least_angstrom": 3.65, "mean_angstrom": 4.02, "film_atoms": 10, "film_atoms_near_the_least": 5, "near_means_within_angstrom": 0.35}}, "in_the_top_angstrom_of_a_cell_of_the_bare_face": "2 Li and 2 O", "area_angstrom2": 74.5, "film_principal_strains": [0.014, -0.0298], "angle_as_laid_between_film_shortest_in_plane_bond_and_face_shortest_repeat_degrees": 0.0, "k_mesh": [5, 2, 1], "electron_barrier_with_HSE06_edges_eV": 3.64, "ceramic_HSE06_gap_on_its_mesh_eV": 7.23, "barrier_range_over_the_middle_atoms_eV": 0.3, "barrier_definition": "The bulk's HSE06 conduction edge, lined up on the electrostatic potential at the slab's middle atoms, less the slab's r²SCAN+rVV10 Fermi level. The range is the span of those atoms' line-ups. That span is between single sites of a thin, relaxed slab, and isn't the mean's error. In 173 test designs the innermost atoms alone moved the mean by at most about 0.25 eV.", "bulk_HSE06_and_r2SCAN_edges_seconds_on_16_CPUs": 12, "crystals": ["Li₂SiO₃ is indexed in Cmc21, with a = 9.319 Å, b = 5.339 Å, c = 4.650 Å, as DFT relaxed it. It started from the Crystallography Open Database's entry 1572506, which PET-MAD relaxed first."], "structure_relaxed_by_PET_MAD": {"cell_angstrom": [[-5.339, 0.0, 0.0], [0.0, -13.951, 0.0], [0.0, 0.0, 26.943]], "elements": ["Li", "Li", "Li", "Li", "Li", "Li", "O", "O", "O", "O", "O", "O", "Si", "Si", "Si", "Si", "Si", "Si", "O", "O", "O", "O", "O", "O", "O", "O", "O", "O", "O", "O", "Li", "Li", "Li", "Li", "Li", "Li", "Li", "Li", "Li", "Li", "Li", "Li", "O", "O", "O", "O", "O", "O", "Si", "Si", "Si", "Si", "Si", "Si", "O", "O", "O", "O", "O", "O", "O", "O", "O", "O", "O", "O", "Li", "Li", "Li", "Li", "Li", "Li", "Pd", "Pd", "Pd", "Pd", "Pd", "Pd", "Pd", "Pd", "Pd", "Pd", "Pd", "Pd", "Pd", "Pd", "Pd", "Pd", "Pd", "Pd", "Pd", "Pd", "Pd", "Pd", "Pd", "Pd", "Pd", "Pd", "Pd", "Pd", "Pd", "Pd", "Pd", "Pd", "Pd", "Pd", "Pd", "Pd", "Pd", "Pd", "Pd", "Pd"], "positions_angstrom": [[-4.538, -6.996, 5.5], [-4.538, -2.346, 5.5], [-4.538, -11.646, 5.5], [-0.801, -9.321, 5.5], [-0.801, -4.671, 5.5], [-0.801, -0.02, 5.5], [-4.352, -8.863, 5.651], [-4.352, -4.212, 5.651], [-4.352, -13.513, 5.651], [-0.987, -6.538, 5.651], [-0.987, -1.887, 5.651], [-0.987, -11.188, 5.651], [-1.743, -6.943, 6.988], [-1.743, -2.292, 6.988], [-1.743, -11.593, 6.988], [-3.597, -9.268, 6.988], [-3.597, -4.618, 6.988], [-3.597, -13.919, 6.988], [-2.046, -8.6, 6.983], [-2.046, -3.95, 6.983], [-2.046, -13.251, 6.983], [-3.294, -6.275, 6.983], [-3.294, -1.625, 6.983], [-3.294, -10.926, 6.983], [-1.012, -6.565, 8.359], [-1.012, -1.914, 8.359], [-1.012, -11.215, 8.359], [-4.328, -8.89, 8.359], [-4.328, -4.24, 8.359], [-4.328, -13.541, 8.359], [-0.838, -9.295, 8.622], [-0.838, -4.645, 8.622], [-0.838, -13.946, 8.622], [-4.501, -6.97, 8.622], [-4.501, -2.32, 8.622], [-4.501, -11.621, 8.622], [-1.85, -6.925, 10.044], [-1.829, -2.34, 10.044], [-1.85, -11.655, 10.004], [-3.495, -9.278, 10.023], [-3.514, -4.614, 10.062], [-3.519, -14.004, 10.019], [-1.65, -8.85, 10.323], [-1.627, -4.273, 10.361], [-1.692, -13.561, 10.284], [-3.727, -6.558, 10.361], [-3.694, -1.969, 10.338], [-3.671, -11.183, 10.302], [-4.441, -6.958, 11.729], [-4.437, -2.277, 11.717], [-4.43, -11.639, 11.624], [-0.924, -9.307, 11.663], [-0.915, -4.606, 11.751], [-0.935, -13.933, 11.637], [-4.731, -8.614, 11.731], [-4.708, -3.941, 11.788], [-4.721, -13.282, 11.57], [-0.637, -6.27, 11.8], [-0.656, -1.638, 11.662], [-0.63, -10.953, 11.617], [-3.647, -6.574, 13.062], [-3.71, -1.76, 13.039], [-3.703, -11.317, 13.007], [-1.707, -8.993, 13.021], [-1.702, -4.134, 13.059], [-1.642, -13.491, 12.99], [-3.519, -9.424, 13.181], [-3.461, -4.697, 13.257], [-3.471, 0.144, 13.189], [-1.865, -7.108, 13.216], [-1.913, -2.238, 13.223], [-1.854, -11.604, 13.141], [-3.989, -12.174, 15.451], [-4.088, -9.398, 15.64], [-4.081, -6.641, 15.398], [-4.032, -3.851, 15.61], [-4.103, -15.04, 15.448], [-6.65, -12.208, 15.577], [-6.748, -9.408, 15.413], [-6.738, -6.62, 15.638], [-6.684, -3.862, 15.407], [-6.76, -14.992, 15.551], [-5.352, -13.62, 17.494], [-5.394, -10.813, 17.518], [-5.399, -8.011, 17.523], [-5.377, -5.232, 17.515], [-5.418, -2.454, 17.502], [-2.718, -13.592, 17.498], [-2.706, -10.805, 17.51], [-2.731, -8.014, 17.523], [-2.716, -5.222, 17.523], [-2.728, -2.43, 17.509], [-4.056, -12.204, 19.497], [-4.056, -9.414, 19.497], [-4.056, -6.623, 19.497], [-4.056, -3.833, 19.497], [-4.056, -14.994, 19.497], [-6.726, -12.204, 19.497], [-6.726, -9.414, 19.497], [-6.726, -6.623, 19.497], [-6.726, -3.833, 19.497], [-6.726, -14.994, 19.497], [-5.391, -13.599, 21.443], [-5.391, -10.809, 21.443], [-5.391, -8.018, 21.443], [-5.391, -5.228, 21.443], [-5.391, -2.438, 21.443], [-2.721, -13.599, 21.443], [-2.721, -10.809, 21.443], [-2.721, -8.018, 21.443], [-2.721, -5.228, 21.443], [-2.721, -2.438, 21.443]]}, "structure_relaxed_by_DFT": {"cell_angstrom": [[-5.339, 0.0, 0.0], [0.0, -13.951, 0.0], [0.0, 0.0, 26.943]], "elements": ["Li", "Li", "Li", "Li", "Li", "Li", "O", "O", "O", "O", "O", "O", "Si", "Si", "Si", "Si", "Si", "Si", "O", "O", "O", "O", "O", "O", "O", "O", "O", "O", "O", "O", "Li", "Li", "Li", "Li", "Li", "Li", "Li", "Li", "Li", "Li", "Li", "Li", "O", "O", "O", "O", "O", "O", "Si", "Si", "Si", "Si", "Si", "Si", "O", "O", "O", "O", "O", "O", "O", "O", "O", "O", "O", "O", "Li", "Li", "Li", "Li", "Li", "Li", "Pd", "Pd", "Pd", "Pd", "Pd", "Pd", "Pd", "Pd", "Pd", "Pd", "Pd", "Pd", "Pd", "Pd", "Pd", "Pd", "Pd", "Pd", "Pd", "Pd", "Pd", "Pd", "Pd", "Pd", "Pd", "Pd", "Pd", "Pd", "Pd", "Pd", "Pd", "Pd", "Pd", "Pd", "Pd", "Pd", "Pd", "Pd", "Pd", "Pd"], "positions_angstrom": [[-4.538, -6.996, 5.5], [-4.538, -2.346, 5.5], [-4.538, -11.646, 5.5], [-0.801, -9.321, 5.5], [-0.801, -4.671, 5.5], [-0.801, -0.02, 5.5], [-4.352, -8.863, 5.651], [-4.352, -4.212, 5.651], [-4.352, -13.513, 5.651], [-0.987, -6.538, 5.651], [-0.987, -1.887, 5.651], [-0.987, -11.188, 5.651], [-1.743, -6.943, 6.988], [-1.743, -2.292, 6.988], [-1.743, -11.593, 6.988], [-3.597, -9.268, 6.988], [-3.597, -4.618, 6.988], [-3.597, -13.919, 6.988], [-2.046, -8.6, 6.983], [-2.046, -3.95, 6.983], [-2.046, -13.251, 6.983], [-3.294, -6.275, 6.983], [-3.294, -1.625, 6.983], [-3.294, -10.926, 6.983], [-1.012, -6.565, 8.359], [-1.012, -1.914, 8.359], [-1.012, -11.215, 8.359], [-4.328, -8.89, 8.359], [-4.328, -4.24, 8.359], [-4.328, -13.541, 8.359], [-0.838, -9.295, 8.622], [-0.838, -4.645, 8.622], [-0.838, -13.946, 8.622], [-4.501, -6.97, 8.622], [-4.501, -2.32, 8.622], [-4.501, -11.621, 8.622], [-1.852, -6.914, 10.046], [-1.829, -2.338, 10.045], [-1.851, -11.655, 10.004], [-3.494, -9.272, 10.024], [-3.515, -4.607, 10.064], [-3.517, -14.004, 10.017], [-1.645, -8.841, 10.31], [-1.621, -4.277, 10.346], [-1.687, -13.562, 10.27], [-3.738, -6.554, 10.344], [-3.697, -1.97, 10.332], [-3.671, -11.177, 10.292], [-4.444, -6.953, 11.717], [-4.441, -2.271, 11.715], [-4.432, -11.632, 11.615], [-0.924, -9.302, 11.652], [-0.917, -4.603, 11.743], [-0.933, -13.924, 11.63], [-4.734, -8.608, 11.724], [-4.713, -3.934, 11.786], [-4.721, -13.275, 11.557], [-0.637, -6.264, 11.799], [-0.656, -1.63, 11.659], [-0.629, -10.947, 11.604], [-3.627, -6.561, 13.03], [-3.701, -1.74, 13.023], [-3.7, -11.307, 12.993], [-1.724, -8.99, 12.998], [-1.725, -4.116, 13.03], [-1.652, -13.468, 12.968], [-3.535, -9.408, 13.178], [-3.477, -4.689, 13.246], [-3.47, 0.166, 13.159], [-1.861, -7.107, 13.218], [-1.909, -2.225, 13.209], [-1.851, -11.577, 13.144], [-3.984, -12.184, 15.369], [-4.094, -9.404, 15.609], [-4.027, -6.655, 15.33], [-4.078, -3.862, 15.584], [-4.072, -15.06, 15.372], [-6.642, -12.197, 15.542], [-6.752, -9.396, 15.324], [-6.684, -6.612, 15.612], [-6.732, -3.866, 15.341], [-6.725, -14.988, 15.51], [-5.334, -13.617, 17.42], [-5.387, -10.819, 17.446], [-5.385, -8.018, 17.454], [-5.372, -5.228, 17.455], [-5.41, -2.441, 17.435], [-2.712, -13.598, 17.42], [-2.696, -10.805, 17.434], [-2.716, -8.015, 17.444], [-2.712, -5.226, 17.445], [-2.716, -2.436, 17.429], [-4.045, -12.204, 19.4], [-4.045, -9.414, 19.4], [-4.045, -6.624, 19.4], [-4.045, -3.834, 19.4], [-4.045, -14.995, 19.4], [-6.715, -12.204, 19.4], [-6.715, -9.414, 19.4], [-6.715, -6.624, 19.4], [-6.715, -3.834, 19.4], [-6.715, -14.995, 19.4], [-5.38, -13.6, 21.346], [-5.38, -10.809, 21.346], [-5.38, -8.019, 21.346], [-5.38, -5.229, 21.346], [-5.38, -2.439, 21.346], [-2.71, -13.6, 21.346], [-2.71, -10.809, 21.346], [-2.71, -8.019, 21.346], [-2.71, -5.229, 21.346], [-2.71, -2.439, 21.346]]}, "run_times": ["search of a film's placings with PET-MAD (112 atoms): 113 s on 16 vCPUs (AMD EPYC).", "r²SCAN+rVV10 relaxation of a slab, 5 runs (40 to 112 atoms): 44 to 306 s each on 16 vCPUs (AMD EPYC).", "r²SCAN+rVV10 levels of a slab (112 atoms): 70 s on 16 vCPUs (Intel Xeon)."]}